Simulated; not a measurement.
{"formula": "WS2", "space_group": "P6_3/mmc", "property": "point defect", "of": {"defect": "N on S's site"}, "method": {"name": "HSE06 supercell at one k-point, with the atoms relaxed from where r²SCAN+rVV10 left them after a search in PBEsol, and corrected for its size, with r²SCAN+rVV10's changes of energy in a larger supercell of 114 atoms", "program": "VASP 6.6.1, with our DFT code for the band gap and the permittivities, and pydefect 0.10.1 for the correction", "known_error": "Only two deep acceptors' levels were checked, which were 0.06 and 0.13 eV deeper than measured; those tests had no larger supercell and no relaxation in the hybrid."}, "notes": ["Charges from +1 to −1 were calculated, in a supercell of 54 atoms whose images lie 9.5 Å apart. There, at one mean-value k-point, away from Γ, VASP relaxed eight defect structures with PBEsol, and then, with r²SCAN+rVV10, the best at each charge that the defect held. A relaxation stops, often at its first step in the second functional, once it is predicted to gain under 4 meV more in the first or 8 meV in the second, and that gain is counted. One that runs out of steps may have up to 50 meV left. The size correction (after Kumagai and Oba) uses a static permittivity of 5.4 to 13.3 by axis.", "Only the nearest neighbours are listed, so longer bonds may be left out.", "The remaining notes are on the crystal's structure and ground state.", "The gap in r²SCAN+rVV10 is typically 20 to 30% too narrow, by our tests."], "caution": "Some of these results are doubtful; see the notes after them.", "values": {"host_band_gap_eV": 1.59, "stable_charges": [0, -1], "transition_levels": [{"charges": "0/-1", "above_valence_band_eV": null, "below_conduction_band_eV": null}]}, "structure": {"cell": {"a": 3.17, "c": 12.492}, "sites": [["W", "2c", "1/3", "2/3", 0.25], ["S", "4f", "1/3", "2/3", 0.6249]], "relaxed_in": "r²SCAN+rVV10", "starting_structure": "a measured one from the Crystallography Open Database"}, "ground_state": {"method": "r²SCAN+rVV10", "program": "our DFT code", "energy_above_hull_meV_per_atom": 0, "magnetic_order": "none"}, "notes_on_the_results": {"notes": ["VASP then relaxed the perfect cell and two of the defect's structures in HSE06, on the same lattice but without dispersion forces. The perfect cell's atoms moved by up to 0.02 Å, which gained 0.14 eV, and the defect's structures were given the same moves beforehand. The valence-band top is the perfect cell's highest level, moved by r²SCAN's step from its k-point to the true top. The gap of 1.59 eV is HSE06's by our DFT code on r²SCAN's structure, plus the 0.01 eV by which relaxing widened it at the cell's k-point. These values leave out spin–orbit coupling, which narrows the ground state's gap by 0.05 eV.", "A carrier is widely spread in the hybrid. In so small a cell its exchange with itself and the size correction then make its level too deep, so that isn't settled. In our tests such acceptors came out 0.15 to 0.35 eV deeper than measured.", "With r²SCAN+rVV10, VASP also relaxed the states that are stable or nearly so in a larger supercell, of 114 atoms whose images lie 13.8 Å apart, and corrected them likewise. That changed their energies by +0.02 eV at 0 and −0.08 eV at −1. HSE06 wasn't run in that cell, and its energies at those charges are given the same changes. A still larger cell might move a level by up to as much again, either way.", "As the Fermi level rises through the gap, the defect's charge goes from 0 to −1. (0/−1) isn't settled, and came out 0.39 eV above the valence-band top and 1.19 eV below the conduction-band bottom. No positive state was found to be stable in the gap.", "Counting from the valence-band top, the study from r²SCAN+rVV10's energies, in HSE06's gap of 1.58 eV on r²SCAN's structure, has (0/−1) at 0.16 eV.", "At a charge of −1, it has 3 W at 2.03 Å, where S had 3 W at 2.39 Å, and lies 0.5 Å off the site. At a charge of 0, with one unpaired electron and 60% of the atoms' spin on one N and three W, it has 3 W at 2.01 Å, where S had 3 W at 2.39 Å, and lies 0.5 Å off the site.", "The defect's own relaxation in HSE06 gained 0.00 eV at 0 and 0.00 eV at −1. At a charge of 0 a carrier has a wide orbital, which in so small a cell gains up to 0.13 eV too much by exchange with itself, so it may be bound that much less.", "The following capture's numbers are only for information, and aren't settled, since its level isn't. At a charge of 0 the defect can capture an electron from the conduction-band bottom, which frees 1.19 eV. The atoms then move, by 0.5 amu^½ Å in mass-weighted distance, and give 0.04 eV to phonons, so the emission peaks at 1.16 eV. They relax too little within the cell for the phonons' energy to be told from noise, but by a classical estimate the band is 0.10 eV wide at half its height at 300 K. As it came, that energy is 58 meV, for a Huang–Rhys factor of 0.6, which is only for information. The two states' parabolas cross 9.3 eV up, which is the classical barrier to capture without light. Any error in HSE06's gap passes into these energies."]}, "run_times": {"this_property": ["Our DFT code, r²SCAN single point, 2 runs (6 atoms): 5 s (98 k-points) and 5 s (432 k-points) on 4 vCPUs (AMD EPYC).", "Our DFT code, r²SCAN single point with band energies, 4 runs (6 atoms): from 4 s (98 k-points, bands at 7 k-points) to 5 s (98 k-points, bands at 21 k-points) on 4 vCPUs (AMD EPYC), summing to 18 s.", "Our DFT code, HSE06 single point with band energies (6 atoms, 243 k-points, bands at 4 k-points): 33 s on 16 vCPUs (AMD EPYC).", "Our DFT code, r²SCAN DFPT Γ-point phonons, permittivity and Born charges with their ground state (6 atoms, 243 k-points, 243-point k-mesh for the density and further k-points of its own for the field's response): 18 s on 16 vCPUs (AMD EPYC).", "pydefect, finite-size charge corrections, 16 runs: 2 to 4 s each on 4 vCPUs (AMD EPYC), summing to 39 s.", "Its runs, timed or not, include those on the perfect crystal, and the semilocal search for the defect's structures."]}}